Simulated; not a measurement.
{"formula": "YRh2", "space_group": "Fd-3m", "property": "relaxed structure and ground state", "method": {"name": "r²SCAN+rVV10", "program": "dft", "in_general": "The crystal is relaxed with density functional theory in a plane-wave PAW code, using r²SCAN+rVV10, with spin. That is r²SCAN, a meta-GGA functional, with the nonlocal rVV10 term for dispersion forces. DFT starts from a learned potential's guess (PET-MAD or PET-OMat) where that lies near the starting structure, and from the starting structure too where the guess goes far. A few collinear magnetic orders are tried wherever a moment survives, and the relaxation keeps the starting symmetry unless such an order lowers it. All this is at 0 K, for perfectly ordered crystals, without zero-point energy, spin–orbit coupling or a Hubbard U."}, "structure": {"origin_choice": 2, "cell": {"a": 7.472}, "sites": [["Y", "8a", 0.125, 0.125, 0.125], ["Rh", "16d", 0.5, 0.5, 0.5]], "relaxed_in": "r²SCAN+rVV10", "starting_structure": "a measured one from the Crystallography Open Database", "before_relaxation": {"space_group": "Fd-3m", "origin_choice": 2, "cell": {"a": 7.488}, "sites": [["Y", "8a", 0.125, 0.125, 0.125], ["Rh", "16d", 0.5, 0.5, 0.5]]}}, "values": {"volume_Å3_per_atom": 17.38, "density_g_per_cm3": 9.38, "formation_energy_eV_per_atom": -0.763, "cohesive_energy_eV_per_atom": 6.09, "band_gap_eV": 0.0, "magnetic_order": "none"}, "measured": ["Measured at an unlisted temperature: a = 7.488 Å (Transactions of the American Society for Metals 53, 479, 1961; COD 1537870). The relaxed volume is 0.6% smaller."], "notes_on_the_results": {"notes": ["Relaxed YRh₂: space group Fd-3m, 6 atoms in the primitive cell, 17.38 Å³ per atom, 9.38 g/cm³", "Neighbours: Y has 12 Rh at 3.10 Å and 4 Y at 3.24 Å. Rh has 6 Rh at 2.64 Å and 6 Y at 3.10 Å [icosahedron].", "Formation energy: −0.763 eV per atom, from hcp Y (space group P6_3/mmc, ferromagnetic in r²SCAN+rVV10, unlike the real metal; the moments lower it by about 40 meV per atom) and fcc Rh (space group Fm-3m).", "Cohesive energy: 6.09 eV per atom, from free atoms. The elements' own are Y 4.34, Rh 5.82. The calculated values leave out spin–orbit coupling.", "Magnetism: no moments. No lower state came from starting with parallel spins.", "Band gap (r²SCAN+rVV10): none, so it is a metal. The density of states at the Fermi level, averaged over about 0.1 eV, is 0.47 per eV per atom."]}, "run_times": {"this_calculation": ["r²SCAN+rVV10 single point, 5 runs (6 atoms): from 13 s (7×7×7 k-mesh, light settings) to 21 s (5×5×5 k-mesh, spin-polarised) on 4 vCPUs (Intel Xeon), summing to 81 s.", "r²SCAN+rVV10 relaxation (6 atoms, 7×7×7 k-mesh, 5 steps): 18 s on 4 vCPUs (Intel Xeon).", "r²SCAN+rVV10 single point with band energies (6 atoms, 432 k-points, bands at 83 k-points): 21 s on 4 vCPUs (Intel Xeon).", "Together these used 8.0 vCPU-minutes."]}}